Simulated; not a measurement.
{"formula": "Cd(OH)2", "space_group": "Cm", "property": "relaxed structure and formation energy", "method": {"name": "r²SCAN", "program": "dft", "known_error": "On oxides and halides in our tests, it missed measured formation enthalpies by 0.07 eV per atom and volumes by 1% on average. Its competing phases and elements may have used any of our builds. Put on one zero, their energies agreed within 0.13 meV per atom in nine of ten, but about one magnetic run in fifty ended in another state."}, "notes": ["The hull is built from a list of measured and predicted phases of these elements, in the same method. Most of those were relaxed by a learned potential and then loosely by DFT, which in a few left the potential's cell as it was.", "The formation energy leaves out zero-point energy, which matters with so much hydrogen.", "A label such as O1 counts that element's sites, in the structure's order.", "The formation energy is relative to hcp Cd, O₂ molecules and H₂ molecules.", "The relaxed crystal is itself among the listed phases, one from the Materials Project.", "The gap of an oxide of Zn, Cd, In or tetravalent Sn in r²SCAN is often half the real one."], "caution": "Some of these results are doubtful; see the notes after them.", "structure": {"cell": {"a": 6.721, "b": 10.226, "c": 3.428, "beta": 122.06}, "sites": [["Cd", "4b", 0, 0.1529, 0], ["O", "2a", 0.1119, 0, 0.6022], ["O", "2a", 0.688, 0, 0.6288], ["O", "4b", 0.3821, 0.2194, 0.3792], ["H", "2a", 0.2813, 0, 0.7776], ["H", "2a", 0.6747, 0, 0.3335], ["H", "4b", 0.4813, 0.141, 0.4766]], "relaxed_in": "r²SCAN", "before_relaxation": {"source": "a calculated one from the Materials Project", "space_group": "Cm", "cell": {"a": 6.074, "b": 11.359, "c": 3.272, "beta": 110.01}, "sites": [["Cd", "4b", 0, 0.138, 0], ["O", "2a", 0.0915, 0, 0.5697], ["O", "2a", 0.5322, 0, 0.6611], ["O", "4b", 0.3331, 0.2466, 0.3872], ["H", "2a", 0.3507, 0, 0.6217], ["H", "2a", 0.5441, 0, 0.3705], ["H", "4b", 0.4434, 0.1808, 0.4842]]}}, "values": {"formation_energy_eV_per_atom": -1.159, "energy_above_hull_meV_per_atom": 0, "cohesive_energy_eV_per_atom": 3.44, "band_gap_eV": 2.31, "gap_is_direct": false, "least_direct_gap_eV": 2.41, "density_g_per_cm3": 4.87, "volume_Å3_per_atom": 9.98, "magnetic_order": "none", "dimensions_of_bonding": 3, "is_polar": true, "nearest_neighbours_Å": {"O–H": 0.96, "Cd–O": 2.25}, "neighbours": {"Cd": "6 O at 2.25 to 2.44 Å [CdO₆ octahedron, angles 74 to 102°]", "O1": "1 H at 0.96 Å and 4 Cd (2 at 2.37 and 2 at 2.44 Å)", "O2": "1 H at 0.97 Å and 2 Cd at 2.37 Å (Cd–O–Cd 82°)", "O3": "1 H at 0.98 Å and 3 Cd (1 at 2.25, 1 at 2.26 and 1 at 2.28 Å)", "H1": "1 O at 0.96 Å, facing 1 O at 2.74 Å (O–H···O 147°, beyond van der Waals contact)", "H2": "1 O at 0.97 Å, facing 1 O at 2.46 Å (O–H···O 174°)", "H3": "1 O at 0.98 Å, facing 1 O at 1.87 Å (O–H···O 173°)"}, "shortest_distances_of_other_pairs_Å": {"Cd–Cd": 3.13}, "lowest_mixture_of_other_formulas": [{"formula": "Cd3O(OH)4", "space_group": "P-3m1", "share_of_atoms": 0.8, "formation_energy_eV_per_atom": -1.155, "structure_is_from": "Alexandria"}, {"formula": "H2O", "space_group": "Cmc2_1", "share_of_atoms": 0.2, "formation_energy_eV_per_atom": -1.045, "structure_is_from": "the Materials Project"}], "energy_above_that_mixture_meV_per_atom": -27}, "measured": ["Measured on Cd(OH)2 (P-3m1): band gap 4.45 eV (nanostructure, 40 nm, optical absorption).", "Measured: density 4.81 g/cm³ (γ, monoclinic Im, powder, directly measured density, not X-ray).", "Measured: density 4814 kg/m³, or 4.814 g/cm³ (γ, 293 K).", "Measured on Cd(OH)2 (P-3m1): formation enthalpy -560.7 kJ/mol, or -1.162 eV/atom (298 K, precipitate).", "Measured on Cd(OH)2 (hexagonal, P-3m1): formation enthalpy -561 kJ/mol (298 K).", "Measured on Cd(OH)2 (hexagonal, P-3m1): formation enthalpy -560.7 kJ/mol (298 K).", "Measured: volume 9.85 Å³/atom (diffraction)."], "notes_on_the_results": {"notes": ["DFT reaches this structure both by itself and after a learned potential has taken the relaxation's first steps. No distortion of lower symmetry was looked for, except any that an order of spins or orbitals brings, so the crystal may be unstable against one.", "The crystal's relaxation moved far from the starting structure.", "Through its 6 O, Cd shares a face with 1 Cd, edges with 2 Cd, and corners with 6 Cd (Cd–O–Cd 116 to 149°).", "Another structure of this formula, one from the Materials Project in space group P-3m1, lies 4 meV per atom above the crystal, which counts as a tie, and has nearly the same volume.", "No moments survive from a start with parallel spins.", "The band gap is indirect, from the zone-boundary point k = (0, 1, 0) to Γ. The least direct gap lies at Γ. Here k is in the reciprocal axes of the conventional cell."]}, "run_times": {"relaxation_and_ground_state": ["r²SCAN single point, 3 runs (10 atoms): from 12 s (96 k-points, spin-polarised) to 14 s (396 k-points) on 4 vCPUs (AMD EPYC), summing to 39 s.", "r²SCAN relaxation, 4 runs (10 atoms): from 8 s (60 k-points, 2 steps) to 23 s (63 k-points, 18 steps) on 4 vCPUs (AMD EPYC), summing to 65 s.", "r²SCAN single point with band energies, 2 runs (10 atoms, 96 k-points): 7 s (bands at 11 k-points) and 14 s (bands at 173 k-points) on 4 vCPUs (AMD EPYC).", "Together these used 8.3 vCPU-minutes."]}}